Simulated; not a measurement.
{"formula": "TbB4", "space_group": "P4/mbm", "property": "relaxed structure and ground state", "method": {"name": "rVV10", "program": "VASP 6.6.1", "in_general": "The crystal is relaxed with density functional theory in VASP, a plane-wave PAW code, using rVV10, a nonlocal van der Waals functional, with spin. DFT starts from a learned potential's guess (PET-MAD or PET-OMat) where that lies near the starting structure, and from the starting structure too where the guess goes far. A few collinear magnetic orders are tried wherever a moment survives, and the relaxation keeps the starting symmetry unless such an order lowers it. All this is at 0 K, for perfectly ordered crystals, without zero-point energy, spin–orbit coupling or a Hubbard U. VASP gives the energies, forces and stresses, and our own optimiser moves the atoms and the cell, with the stress corrected for the finite cutoff.", "caveats": ["Holding 4f in the core can leave false steps in formation energy against La and Lu, which keep it in the valence. We haven't measured them in rVV10. A frozen 4f shell overstates the lanthanides' contraction. In our r²SCAN tests against measured cells, insulators' volumes were typically 2% too large with Pr or Nd and 1 to 2% too small with Dy to Tm, against 0.5% too large with Y, La or Lu.", "Our PAW files hold the 4f electrons of Tb in the core, as those of a trivalent ion, so its 4f moments and levels are left out unless a method treats that shell by name."]}, "notes": ["Tb is calculated as trivalent, with its 4f electrons held in the core, so their moment and levels are left out.", "Holding 4f in the core can leave false steps in formation energy against La and Lu, which keep it in the valence. We haven't measured them in rVV10. A frozen 4f shell overstates the lanthanides' contraction. In our r²SCAN tests against measured cells, insulators' volumes were typically 2% too large with Pr or Nd and 1 to 2% too small with Dy to Tm, against 0.5% too large with Y, La or Lu."], "structure": {"cell": {"a": 7.127, "c": 4.047}, "sites": [["Tb", "4g", 0.1813, 0.6813, 0], ["B", "4e", 0, 0, 0.2034], ["B", "4h", 0.4126, 0.9126, 0.5], ["B", "8j", 0.0386, 0.1756, 0.5]], "relaxed_in": "rVV10", "starting_structure": "a measured one from the Crystallography Open Database", "before_relaxation": {"space_group": "P4/mbm", "cell": {"a": 7.12, "c": 4.031}, "sites": [["Tb", "4g", 0.183, 0.683, 0], ["B", "4e", 0, 0, 0.207], ["B", "4h", 0.418, 0.918, 0.5], ["B", "8j", 0.044, 0.176, 0.5]]}}, "values": {"volume_Å3_per_atom": 10.28, "density_g_per_cm3": 6.53, "formation_energy_eV_per_atom": -0.573, "band_gap_eV": 0.0, "magnetic_order_without_4f_moments": "none"}, "measured": ["Measured at an unlisted temperature: a = 7.120 Å and c = 4.031 Å (Elf et al., Solid State Communications, 1981; COD 1511519). The relaxed volume is 0.6% larger. In the measured cell, the relaxed fractional coordinates put every atom within 0.06 Å of its measured place."], "notes_on_the_results": {"notes": ["Relaxed TbB₄: space group P4/mbm, 20 atoms in the primitive cell, 10.28 Å³ per atom, 6.53 g/cm³", "Neighbours: Tb has 18 B at 2.74 to 3.09 Å and 5 Tb (1 at 3.66 and 4 at 3.70 Å). B1 has 5 B (1 at 1.65 and 4 at 1.76 Å) and 4 Tb at 2.74 Å. B2 has 3 B (2 at 1.72 and 1 at 1.76 Å) and 6 Tb (4 at 2.87 and 2 at 3.09 Å). B3 has 5 B (1 at 1.72, 2 at 1.76 and 2 at 1.81 Å) and 4 Tb (2 at 2.76 and 2 at 2.84 Å).", "Formation energy: −0.573 eV per atom, from hcp Tb (space group P6_3/mmc) and α-rhombohedral B (space group R-3m).", "Magnetism: no moments survive from a start with parallel spins. Tb's 4f moment is left out, since its 4f electrons are held in the core.", "Band gap (rVV10): none, so it is a metal. Its electrons could fill whole bands, but these overlap the next by at least 0.87 eV. The density of states at the Fermi level, averaged over about 0.1 eV, is 0.09 per eV per atom."]}, "run_times": {"this_calculation": ["VASP, rVV10 single point, 2 runs (20 atoms): 21 s (24 k-points, spin-polarised, light settings) and 69 s (216 k-points) on 32 vCPUs (AMD EPYC).", "The learned potential PET-OMat, finite-difference Hessian to precondition DFT's relaxation, 2 runs (20 atoms): 15 to 16 s each on 4 vCPUs (AMD EPYC).", "VASP, rVV10 relaxation, 2 runs (20 atoms, 3 steps): 2.0 min (90 k-points) and 2.0 min (216 k-points) on 32 vCPUs (AMD EPYC).", "VASP, rVV10 single point with band energies (20 atoms, 216 k-points, bands at 77 k-points): 80 s on 32 vCPUs (AMD EPYC).", "Together these used 3.7 vCPU-hours."]}}